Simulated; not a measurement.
{"material": "amorphous Zn₆₇Ga₂₆In₇ oxide", "family": "amorphous oxide semiconductors", "design": {"base": "Zn", "second": "In", "second_percent": 7, "third": "Ga", "third_percent": 26, "fourth": null, "fourth_percent": 0}, "nominal_atomic_percent": {"Ga": 12.01, "In": 3.23, "O": 53.81, "Zn": 30.95}, "method": "One cell of this glass, which learned potentials quenched from the melt and DFT then relaxed. One cell's values scatter about the glass's. Springs kept the hot anions from pairing. So fast a quench leaves more disorder than a real glass has, and the composition may really crystallise or unmix. VASP then calculated the cells in r²SCAN+rVV10 at one k-point, without spin. A cell counts as relaxed if no force is over 0.15 eV/Å. A learned potential proposes how the ions follow a strain or a field, and directions in which it slides are pinned. That can leave one cell's modulus a fifth too high. The moduli are Voigt's averages, an upper bound. Neighbours are counted within 1.32 times the cation's usual distance to its three nearest anions, and their means are over the cations. The mean bond length averages each kind of bond's median. The formation energy is from the elements' crystals and molecules, whose runs had their own cutoff and k-meshes, with no correction. The electrons' responses are plain r²SCAN's. ε∞ is from our DFT code, by perturbation theory on a 3×3×3 mesh, with the cells as VASP had relaxed them. The ions' part of κ is VASP's, with Born charges from a finite field at one k-point. The spectrum is VASP's, of independent electrons on a 3×3×3 mesh, with the empty bands raised by HSE06's shift. Tauc's line is fitted where α is 30,000 to 200,000 per cm, and no gap is given where it ends well below the cells' lowest transitions. The index is at 633 nm, from our DFT code's ε∞, with that spectrum's dispersion.", "check_against_measurements": {"summary": "Against measurements on dense films and bulk glasses of oxides and oxynitrides, this method's mean error, and its root-mean-square error in a change, were: density 1% low and 5% (45 cases); Young's modulus 18% low and 21% (29 cases); index 1% high and 3% (34 cases); dielectric constant κ 3% low and 37% (76 cases); Tauc gap 13% low and 23% (31 cases, and 1 with no value). Over amorphous materials of all sorts, they were 1% high and 2% for 50 bond lengths, and 1% high and 13% for 53 coordination numbers. No formation energy or thermal conductivity was compared. Those cases had ε∞ from VASP's finite field at one k-point, so the index and κ with our DFT code's ε∞ haven't been compared with measurements.", "properties": {"density": {"bar": "met", "least_change_taken_as_resolved": "12%"}, "Young's modulus": {"bar": "missed, with an error in a change of 21% (23% among films), against a bar of 11% and 64% for predicting no change", "least_change_taken_as_resolved": "26%"}, "refractive index": {"bar": "missed, with an error in a change of 4.1% among films, against a bar of 3.5% and 19% for predicting no change", "least_change_taken_as_resolved": "7%"}, "dielectric constant κ": {"bar": "missed, with an error in a change of 37% (45% among films), against a bar of 15% and 90% for predicting no change", "least_change_taken_as_resolved": "57%"}, "mean bond length": {"bar": "missed, with an error in a change of 2.7% among films, against a bar of 2% and 22% for predicting no change", "least_change_taken_as_resolved": "4%"}, "mean coordination number": {"bar": "missed, with an error in a change of 13% (15% among films), against a bar of 10% and 69% for predicting no change", "least_change_taken_as_resolved": "17%"}}}, "atoms_in_the_cell": {"Ga": 12, "In": 4, "O": 56, "Zn": 32}, "density_g_per_cm3": 5.654, "youngs_modulus_gpa": 97.341, "mean_coordination": 4.375, "mean_bond_length_angstrom": 1.976, "formation_energy_ev_per_atom": -1.697, "static_dielectric_constant": 13.222, "refractive_index": 2.079, "bulk_modulus_gpa": 99.1, "shear_modulus_gpa": 36.422, "electronic_dielectric_constant": 4.104, "hse06_gap_between_levels_at_gamma_ev": 2.311, "failures": [], "structure_from_the_learned_potential": {"cubic_cell_side_angstrom": 10.843, "positions_angstrom": {"Ga": [[8.665, 1.791, 3.024], [2.328, 5.83, 3.785], [10.3, 0.85, 7.806], [5.498, 9.755, 9.399], [0.3, 8.812, 7.909], [8.939, 5.523, 10.324], [7.371, 0.217, 0.616], [5.636, 5.352, 2.955], [5.305, 2.474, 1.439], [2.581, 9.086, 10.286], [3.518, 1.229, 3.867], [2.786, 3.499, 1.1]], "In": [[1.906, 2.879, 6.468], [10.467, 8.112, 4.685], [3.566, 4.492, 8.822], [4.583, 5.46, 5.938]], "O": [[5.404, 5.443, 9.262], [2.435, 0.042, 10.331], [8.581, 0.569, 7.098], [6.959, 2.881, 7.002], [5.019, 0.406, 8.349], [6.237, 3.998, 1.765], [10.151, 5.2, 2.627], [0.464, 10.616, 1.819], [1.99, 1.402, 4.921], [1.224, 7.255, 3.404], [3.256, 6.273, 7.377], [1.242, 2.667, 0.697], [6.871, 8.741, 8.74], [5.706, 9.758, 0.378], [2.702, 4.993, 2.216], [9.481, 7.96, 2.848], [1.493, 4.755, 5.114], [7.733, 6.488, 0.636], [6.212, 0.98, 1.937], [7.265, 1.138, 9.907], [8.574, 6.503, 8.751], [7.789, 2.286, 4.562], [10.071, 4.102, 10.671], [3.428, 10.259, 3.22], [10.388, 2.568, 3.367], [10.347, 6.919, 10.824], [4.202, 2.871, 10.757], [9.553, 9.284, 8.568], [6.661, 9.861, 5.877], [4.867, 1.224, 5.077], [5.859, 8.829, 3.107], [8.24, 9.413, 0.748], [2.256, 2.687, 8.624], [4.091, 8.592, 9.317], [2.368, 8.178, 1.016], [1.578, 8.099, 9.004], [7.081, 6.277, 3.704], [3.871, 6.707, 4.365], [0.567, 5.075, 8.264], [3.855, 3.699, 6.845], [10.397, 1.492, 9.537], [5.168, 6.47, 1.494], [9.04, 0.043, 3.681], [0.803, 9.789, 4.37], [7.652, 4.113, 9.878], [0.827, 10.495, 7.344], [9.296, 4.858, 5.822], [2.535, 5.227, 10.476], [5.13, 4.266, 4.339], [6.434, 5.88, 6.796], [3.688, 2.31, 2.403], [10.673, 2.386, 6.741], [0.284, 7.458, 6.596], [8.742, 1.524, 1.245], [3.56, 9.316, 6.09], [8.55, 7.975, 5.636]], "Zn": [[8.873, 8.302, 10.08], [0.584, 3.292, 9.482], [6.711, 4.306, 8.212], [6.529, 6.905, 8.478], [1.018, 6.285, 9.789], [8.071, 9.274, 7.239], [1.487, 5.91, 6.738], [3.505, 1.375, 9.432], [7.883, 0.36, 5.22], [3.329, 8.153, 7.628], [7.813, 6.065, 5.475], [6.227, 5.131, 0.166], [7.196, 8.554, 4.384], [10.494, 4.323, 4.352], [4.198, 8.629, 4.264], [6.463, 8.044, 1.29], [0.748, 0.797, 0.195], [4.992, 10.31, 2.102], [9.571, 9.767, 2.093], [1.948, 10.394, 5.782], [1.767, 9.292, 2.567], [8.835, 2.922, 6.207], [5.961, 2.786, 5.234], [3.328, 6.481, 0.966], [8.71, 2.491, 10.327], [6.93, 1.268, 8.083], [4.976, 10.685, 6.409], [0.12, 6.916, 1.81], [10.633, 3.583, 1.616], [0.3, 0.743, 3.661], [8.511, 6.247, 2.432], [9.793, 5.856, 7.436]]}}, "structure_relaxed_by_dft": {"cubic_cell_side_angstrom": 10.795, "positions_angstrom": {"Ga": [[8.584, 1.784, 2.99], [2.335, 5.795, 3.775], [10.237, 0.822, 7.77], [5.472, 9.74, 9.374], [0.313, 8.772, 7.873], [8.907, 5.521, 10.275], [7.347, 0.228, 0.61], [5.575, 5.354, 2.946], [5.312, 2.48, 1.416], [2.568, 9.03, 10.255], [3.495, 1.236, 3.839], [2.774, 3.492, 1.055]], "In": [[1.899, 2.858, 6.443], [10.425, 8.063, 4.669], [3.581, 4.432, 8.794], [4.569, 5.413, 5.919]], "O": [[5.378, 5.44, 9.223], [2.405, 0.032, 10.286], [8.518, 0.562, 7.041], [6.933, 2.887, 6.968], [4.967, 0.412, 8.299], [6.246, 4.003, 1.764], [10.118, 5.18, 2.606], [0.446, 10.559, 1.82], [1.973, 1.403, 4.895], [1.225, 7.222, 3.42], [3.261, 6.211, 7.364], [1.233, 2.633, 0.684], [6.864, 8.732, 8.733], [5.661, 9.774, 0.404], [2.742, 4.96, 2.215], [9.432, 7.908, 2.843], [1.51, 4.705, 5.105], [7.691, 6.478, 0.624], [6.252, 1.014, 1.986], [7.172, 1.166, 9.865], [8.526, 6.508, 8.701], [7.731, 2.298, 4.537], [10.049, 4.112, 10.624], [3.406, 10.203, 3.22], [10.32, 2.553, 3.363], [10.31, 6.919, 10.765], [4.217, 2.874, 10.663], [9.531, 9.305, 8.537], [6.605, 9.775, 5.852], [4.861, 1.188, 5.037], [5.851, 8.799, 3.088], [8.187, 9.362, 0.739], [2.24, 2.665, 8.578], [4.1, 8.523, 9.312], [2.296, 8.11, 1.023], [1.591, 8.034, 8.956], [7.034, 6.268, 3.696], [3.896, 6.666, 4.335], [0.555, 5.031, 8.22], [3.877, 3.632, 6.816], [10.319, 1.485, 9.497], [5.141, 6.469, 1.472], [8.947, 0.034, 3.654], [0.771, 9.755, 4.371], [7.631, 4.105, 9.819], [0.86, 10.459, 7.327], [9.269, 4.834, 5.794], [2.524, 5.166, 10.435], [5.059, 4.223, 4.3], [6.405, 5.884, 6.765], [3.68, 2.277, 2.347], [10.626, 2.368, 6.712], [0.281, 7.403, 6.575], [8.746, 1.522, 1.202], [3.539, 9.231, 6.071], [8.532, 7.935, 5.632]], "Zn": [[8.821, 8.282, 10.016], [0.573, 3.27, 9.427], [6.71, 4.329, 8.157], [6.472, 6.911, 8.448], [1.012, 6.23, 9.743], [8.041, 9.231, 7.2], [1.496, 5.877, 6.714], [3.475, 1.353, 9.384], [7.779, 0.359, 5.18], [3.319, 8.091, 7.621], [7.789, 6.025, 5.445], [6.195, 5.123, 0.164], [7.19, 8.49, 4.351], [10.464, 4.3, 4.329], [4.205, 8.584, 4.253], [6.446, 8.037, 1.269], [0.708, 0.781, 0.198], [5.002, 10.313, 2.152], [9.513, 9.706, 2.088], [1.96, 10.344, 5.753], [1.752, 9.255, 2.575], [8.802, 2.898, 6.17], [5.914, 2.779, 5.224], [3.309, 6.453, 0.95], [8.666, 2.495, 10.258], [6.873, 1.272, 8.031], [4.933, 10.613, 6.383], [0.138, 6.897, 1.793], [10.579, 3.543, 1.61], [0.27, 0.742, 3.665], [8.463, 6.203, 2.413], [9.745, 5.842, 7.4]]}}, "run_times": ["r²SCAN response to a field in our DFT code, 4 runs (97 to 104 atoms): 29 to 43 s each on one H100."]}